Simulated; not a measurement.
{"formula": "C8H9BrN2O", "space_group": "P2_1", "property": "effective masses", "method": {"name": "r²SCAN+rVV10 without spin–orbit coupling or phonons, as the bare bands' conductivity masses, averaged over each edge's carriers at 300 K", "program": "The DFT code and BoltzTraP2 26.3.1"}, "notes": ["A carrier's mass is the harmonic mean over directions.", "The distance to the next band is the least at one k-point, among the states within 0.1 eV of the edge.", "Values are capped at 50 mₑ. A heavier mass is only rough, and the interpolation's noise can make it far too light.", "Coordinates of k are in the reciprocal axes of the conventional cell.", "The remaining notes are on the crystal's structure and ground state.", "In a crystal of molecules, the gap in r²SCAN+rVV10 was typically 35 to 45% narrower than by G₀W₀ in our tests."], "caution": "Some of these results are doubtful; see the notes after them.", "structure": {"cell": {"a": 5.91, "b": 4.808, "c": 14.716, "beta": 99}, "sites": [["C", "2a", 0.0544, 0, 0.3416], ["C", "2a", 0.0543, 0.6219, 0.7395], ["C", "2a", 0.0575, 0.3066, 0.6111], ["C", "2a", 0.0697, 0.3289, 0.2102], ["C", "2a", 0.1513, 0.2067, 0.1254], ["C", "2a", 0.279, 0.5443, 0.7734], ["C", "2a", 0.281, 0.2354, 0.6464], ["C", "2a", 0.3941, 0.3501, 0.7275], ["H", "2a", 0.0287, 0.7143, 0.4521], ["H", "2a", 0.0359, 1.0125, 0.8099], ["H", "2a", 0.2294, 0.0566, 0.3689], ["H", "2a", 0.2211, 0.4046, 0.2559], ["H", "2a", 0.201, 0.2937, 0.9419], ["H", "2a", 0.2322, 0.6001, 0.086], ["H", "2a", 0.3664, 0.6367, 0.8365], ["H", "2a", 0.4178, 0.1322, 0.0066], ["H", "2a", 0.4305, 0.7948, 0.2457], ["O", "2a", 0.1437, 0.9547, 0.1082], ["N", "2a", 0.2414, 0.3925, 0.0736], ["N", "2a", 0.3341, 0.3187, -0.0055], ["Br", "2a", 0.4338, 0.9759, 0.5795]], "relaxed_in": "r²SCAN+rVV10", "starting_structure": "a measured one from the Crystallography Open Database"}, "values": {"electron_mass_mₑ": 2.3, "electron_masses_by_direction_mₑ": {"along b": 1.1, "along a": 2.7, "normal to the ab plane": "over 50"}, "electron_density_of_states_mass_mₑ": 2.9, "effective_density_of_conduction_states_at_300_K_per_cm3": 1.2e+20, "conduction_bottom_at": "zone-boundary point k = (0.5, 0, −0.5)", "distance_to_the_next_conduction_band_eV": 0.2, "hole_mass_mₑ": 3.7, "hole_masses_by_direction_mₑ": {"along b": 1.3, "at 3° from a": 25, "at 3° from the normal to the ab plane": "over 50"}, "hole_density_of_states_mass_mₑ": 8.5, "effective_density_of_valence_states_at_300_K_per_cm3": 6.2e+20, "valence_top_at": "near k = (0.5, 0.48, −0.08)", "distance_to_the_next_valence_band_eV": 0.0}, "ground_state": {"method": "r²SCAN+rVV10", "program": "dft", "energy_above_hull_meV_per_atom": 267, "magnetic_order": "none"}, "notes_on_the_results": {"notes": ["Electrons, whose edge lies at the zone-boundary point k = (0.5, 0, −0.5): 1.09 mₑ along b, 2.70 along a and 470 normal to the ab plane, with a harmonic mean of 2.32. Their density-of-states mass, with all bands and valleys, is 2.88 mₑ. At the edge's own wavevector, the next band lies 0.21 eV higher. Among the states within 0.1 eV of the edge, that vertical distance falls to about 0.20 eV.", "Holes, whose edge lies at a point near k = (0.5, 0.48, −0.08): 1.30 mₑ along b, 25.2 at 3° from a and 280 at 3° from the normal to the ab plane, with a harmonic mean of 3.69. Their density-of-states mass, with all bands and valleys, is 8.48 mₑ. At the edge's own wavevector, the next band lies 0.01 eV lower. Among the states within 0.1 eV of the edge, that vertical distance falls to zero.", "The remaining notes are on the crystal's structure and ground state.", "Its volume ends 7% smaller than in the measured structure from which it began. The calculation leaves out thermal and zero-point expansion."], "on_the_method": {"known_error": "We have no test on crystals of molecules or on bands as narrow as its holes', whose masses depend strongly on the functional, and whose real carriers often hop as small polarons."}}, "run_times": {"this_property": ["r²SCAN+rVV10 single point with band energies, 6 runs (42 atoms, 24 k-points): from 9 s (bands at 1 k-point) to 69 s (bands at 320 k-points) on 16 vCPUs (AMD EPYC), summing to 3.7 min.", "BoltzTraP2, band interpolation and Boltzmann transport (42 atoms, 6 bands, 516 irreducible k-points): 4 s on 4 vCPUs (Intel Xeon).", "Together these used 60 vCPU-minutes."]}}